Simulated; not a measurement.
{"formula": "YPt8Ag3", "space_group": "R3m", "property": "orbital make-up of the electronic states", "method": {"name": "r²SCAN, with Löwdin's projections of the states", "program": "our DFT code", "known_error": "In our tests on 61 crystals, our DFT code and VASP agreed within 0.05 eV on a centre and 1 point on a share nine times in ten, but another choice of orbitals often changes a share by 10 to 60% of itself, and typically moves a centre by 0.1 eV, or by 0.3 for an early metal's d and 0.7 for a metal's p."}, "notes": ["Our DFT code projects the states on free atoms' orbitals, made orthogonal by Löwdin's method, and our own script averages over energy, so counts and shares are approximate.", "A shell's centre is the mean energy of the middle 80% of its filled states, over all its element's atoms, and its marks are the means around their 10% and 90% points. Its count includes its share of the bonds, so a formally empty shell has one too.", "Energies are from the Fermi level, and states are counted down to −12 eV, or −17 for Y 4d. A shell may have gaps between its marks, so its centre is a mean and needn't be a level. Weight in a distant band can pull a mark far out, and the centre too.", "Densities of states are of both spins, and are converged to about 5%, except beside narrow peaks and in dips. Those at the Fermi level are averaged over about 0.1 eV, so beside a steep edge they take in its tail.", "The rest of the states lies in shells that aren't named, such as most elements' outer s, or in no orbital, as between the atoms. Most metals' empty p shells aren't projected on, so their neighbours' counts and shares take in part of that weight.", "The d shell of Y is wide enough to take in part of the neighbours' states, so its weight in the filled states and at the Fermi level can be too high.", "These states are calculated without spin–orbit coupling, which would split Pt 5d."], "structure": {"cell": {"a": 5.292, "c": 25.964}, "sites": [["Y", "3a", 0, 0, 0], ["Pt", "3a", 0, 0, 0.1874], ["Pt", "3a", 0, 0, 0.6876], ["Pt", "9b", 0.1662, 0.8338, 0.2707], ["Pt", "9b", 0.1668, 0.8332, 0.7708], ["Ag", "3a", 0, 0, 0.3838], ["Ag", "3a", 0, 0, 0.502], ["Ag", "3a", 0, 0, 0.871]], "relaxed_in": "r²SCAN", "starting_structure": "a calculated one from the Alexandria database"}, "values": {"filled_shells": {"Y 4d": {"electrons_per_atom": 2.0, "centre_eV": -3.39, "lower_mark_eV": -6.0, "upper_mark_eV": -1.1}, "Pt 5d": {"electrons_per_atom": 9.0, "centre_eV": -3.31, "lower_mark_eV": -5.8, "upper_mark_eV": -1.1}, "Ag 4d": {"electrons_per_atom": 9.9, "centre_eV": -4.15, "lower_mark_eV": -5.3, "upper_mark_eV": -2.5}}, "states_at_the_fermi_level_per_eV_per_atom": 0.56, "mean_states_per_eV_per_atom_in_ranges_from_the_fermi_level": {"−1.5 to 0 eV": 0.93, "−0.3 to 0 eV": 0.44, "0 to 0.3 eV": 0.62, "0 to 1.5 eV": 0.44}, "shares_at_the_fermi_level_percent": {"Pt 5d": 69, "Y 4d": 6, "Ag 4d": 2, "the rest": 23}, "states_at_the_fermi_level_per_eV_per_atom_of_its_element": {"Y 4d": 0.41, "Pt 5d": 0.57, "Ag 4d": 0.036}}, "ground_state": {"method": "r²SCAN", "program": "our DFT code", "energy_above_hull_meV_per_atom": 21, "magnetic_order": "none"}, "notes_on_the_results": {"notes": ["Within 1.5 eV of the Fermi level the density of states, per eV and atom and averaged over about 0.1 eV, is highest (2.14) at −1.45 eV. It stays above half of that from −2.63 to −1.02 eV, which reaches beyond those 1.5 eV. Within 1.5 eV of the Fermi level it is lowest (0.28) at +1.25 eV."]}, "run_times": {"this_property": ["Our DFT code, r²SCAN single point with density of states (12 atoms, 8×8×8 k-mesh, 15×15×15 k-mesh for the density of states): 79 s on 16 vCPUs (AMD EPYC)."]}}